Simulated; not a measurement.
{"formula": "Cs2NaYCl6", "space_group": "Fm-3m", "property": "surface energy and band edges", "of": {"face": "(1 1 0)", "termination": "half a plane of Cl, with Cs2NaYCl2 at 1.85 Å beneath it as cut"}, "method": {"name": "r²SCAN+rVV10 on a slab, with HSE06 for the band edges that are marked so", "program": "dft", "known_error": "In our tests on ten faces, ionisation energies were on average 0.4 eV off in HSE06 and 0.8 in r²SCAN, and up to 1.1 and 1.7 too low (MgO), and seven faces' affinities 0.3 and 0.4 eV off on average, and up to 0.9 and 1.2; the surface energy is untested."}, "notes": ["The band edges are the crystal's own, and leave out the face's states in the gap.", "The cut leaves half of one plane on each side, and a face that ends in a whole plane can have very different values.", "The cut breaks 15.0 Cs–Cl (3.76 Å) and 5.0 Na–Cl (2.70 Å) bonds per nm², for the two new faces together.", "The slab is bare and stoichiometric. A learned potential (PET-OMat) chose its cut and starting positions, from which r²SCAN+rVV10 relaxed it, with its middle held. A reconstruction may have been missed.", "The remaining notes are on the crystal's structure and ground state.", "The gap of a halide in r²SCAN+rVV10 is typically 25 to 35% too narrow, by our tests."], "structure": {"cell": {"a": 10.64}, "sites": [["Cs", "8c", 0.25, 0.25, 0.25], ["Na", "4a", 0, 0, 0], ["Y", "4b", 0.5, 0.5, 0.5], ["Cl", "24e", 0.254, 0, 0]], "relaxed_in": "r²SCAN+rVV10", "starting_structure": "a measured one from the Crystallography Open Database", "slab": {"atoms": 50, "thickness_A": 18.8, "surface_cell": {"a": 7.52, "b": 10.64, "gamma": 90.0}}}, "values": {"surface_energy_J_per_m2": 0.31, "ionisation_energy_eV": 7.72, "electron_affinity_eV": 2.13, "ionisation_energy_hse06_eV": 8.31, "electron_affinity_hse06_eV": 1.79, "gap_at_face_eV": 5.09, "filled_surface_states_above_valence_top_eV": 0.5, "tensile_surface_stress_averaged_over_directions_N_per_m": -0.1, "outer_atoms_move_out_from_slab_middle_A": {"Cl": -0.12}}, "ground_state": {"method": "r²SCAN+rVV10", "program": "dft", "energy_above_hull_meV_per_atom": 0, "magnetic_order": "none"}, "run_times": {"this_property": ["The learned potential PET-OMat, first guess at the structure, which DFT may not use (10 atoms): 8 s on 4 vCPUs (AMD EPYC).", "The learned potential PET-OMat, screening and relaxations of candidate slabs, 3 runs (at most 128 atoms): from 43 s (1 face) to 4.3 min (8 faces) on 16 vCPUs (AMD EPYC), summing to 7.5 min.", "r²SCAN+rVV10 relaxation in a fixed cell, 2 runs (30 atoms, cell with vacuum): 47 s (9 k-points, 6 steps) and 84 s (6 k-points, 5 steps) on 4 vCPUs (Intel Xeon 6975P-C).", "r²SCAN+rVV10 relaxation in a fixed cell, 4 runs (cell with vacuum): from 33 s (40 atoms, 9 k-points, 2 steps) to 84 s (80 atoms, 6 k-points, 4 steps) on 16 vCPUs (Intel Xeon), summing to 4.2 min.", "r²SCAN+rVV10 single point, 8 runs: from 5 s (10 atoms, 45 k-points) to 1.8 min (60 atoms, 6 k-points, cell with vacuum) on 4 vCPUs, summing to 5.6 min.", "r²SCAN+rVV10 single point, 4 runs (cell with vacuum): from 21 s (60 atoms, 2 k-points) to 50 s (80 atoms, 6 k-points) on 16 vCPUs (Intel Xeon), summing to 2.1 min.", "r²SCAN+rVV10 single point with band energies, 3 runs (cell with vacuum): from 48 s (40 atoms, 9 k-points, bands at 16 k-points) to 1.8 min (80 atoms, 6 k-points, bands at 14 k-points) on 16 vCPUs (Intel Xeon), summing to 3.5 min.", "r²SCAN+rVV10 single point with band energies, 2 runs (10 atoms, bands at 1 k-point): 6 s (16 k-points) and 6 s (3×3×3 k-mesh) on 4 vCPUs (Intel Xeon).", "HSE06 single point, 4 runs: from 4 s (10 atoms, 16 k-points) to 1.9 min (60 atoms, 2 k-points, cell with vacuum) on 16 vCPUs (Intel Xeon), summing to 4.5 min.", "Together these used 6.3 vCPU-hours.", "These runs were for 3 cuts of its faces together."]}}